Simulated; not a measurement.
{"formula": "In3AlP4", "space_group": "P-43m", "property": "quasiparticle band gap", "method": {"name": "G₀W₀ from r²SCAN, without phonons or spin–orbit coupling, but for the values that name the coupling", "program": "dft", "known_error": "In our tests on 16 semiconductors with heavy atoms, none an oxide, G₀W₀ from r²SCAN missed the measured band gap by 0.2 eV on average without spin–orbit coupling, and by 0.13 with it."}, "notes": ["For the gap with spin–orbit coupling, each band edge is moved as the coupling moves it in r²SCAN.", "The DFT code gives the quasiparticle levels, and our own scripts extrapolate them in plane waves and k-points and interpolate them onto a denser mesh of k-points."], "structure": {"cell": {"a": 5.793}, "sites": [["In", "3c", 0, 0.5, 0.5], ["Al", "1a", 0, 0, 0], ["P", "4e", 0.2386, 0.2386, 0.2386]], "relaxed_in": "r²SCAN", "starting_structure": "a calculated one from the Alexandria database"}, "values": {"band_gap_eV": 2.11, "gap_type": "direct", "valence_top_at": "Γ", "conduction_bottom_at": "Γ", "least_direct_gap_eV": 2.11, "numerical_error_eV": 0.07, "quasiparticle_weight_at_valence_top": 0.76, "quasiparticle_weight_at_conduction_bottom": 0.78, "gap_between_the_same_states_in_r²SCAN_eV": 1.69, "gap_between_the_same_states_with_bare_exchange_eV": 7.1, "band_gap_with_spin_orbit_eV": 2.09, "least_direct_gap_with_spin_orbit_eV": 2.09}, "measured": ["Measured on AlIn3P4 (alloy, P63mc): band gap 2.05 eV (nanostructure, 300 K, cathodoluminescence)."], "ground_state": {"method": "r²SCAN", "program": "dft", "energy_above_hull_meV_per_atom": 9, "band_gap_eV": 1.69, "magnetic_order": "none"}, "notes_on_the_results": {"notes": ["On 32 k-points, with the screening and the empty bands cut off at 100 eV, G₀W₀'s gap is an unconverged 2.09 eV. Extrapolating the mesh, from 16 and 32 points, changes that by +0.05 eV. Extrapolating the basis, by runs with harder PAW files and cutoffs of up to 260 eV on a coarser mesh, and by a remainder that is fitted to higher cutoffs in small cells, changes it by −0.02 eV. The numerical error is about ±0.07 eV, mostly from the basis."]}, "run_times": {"this_property": ["G₀W₀@r²SCAN quasiparticle energies with their ground state, 6 runs (8 atoms): from 7 s (2 k-points, 472 bands, 100 eV screening cutoff) to 60 s (2 k-points, 1,898 bands, 260 eV screening cutoff) on 4 vCPUs (AMD EPYC), summing to 2.6 min.", "r²SCAN+SOC single point with band energies (8 atoms, 54 k-points, with a search for the band edges over many further k-points): 9 s on 16 vCPUs (AMD EPYC).", "Together these used 13 vCPU-minutes."]}}